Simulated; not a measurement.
{"formula": "NiVO4", "space_group": "Cm", "property": "phonon spectrum", "method": {"name": "harmonic phonons by finite displacements in r²SCAN+U", "program": "Our DFT code for the forces and phonopy 4.13 for the interpolation, with our own scripts for the force constants and sums", "known_error": "In our tests of r²SCAN, 11 of 136 crystals with a measured structure had an imaginary mode, and in 7 crystals whose lowest mode was at 20i to 73i cm⁻¹, VASP's lay within 9 cm⁻¹ of it."}, "notes": ["The force constants are from frozen waves at 6 distinct wavevectors, on a superlattice that is at least 10 Å across.", "The LO–TO splitting is from Born charges and ε∞ found by perturbation theory in our DFT code with PBEsol+U, on the crystal as relaxed in PBEsol+U, with a U of 6.2 eV on Ni and 2.4 eV on V, so the longitudinal modes and the highest frequency are less sure than the rest.", "The optical frequencies at Γ are without the shift of the longitudinal modes.", "The zone's boundary is listed only where a wave doubles the cell.", "The dispersion's lines are in the reciprocal axes of the conventional cell, and run from Γ up to the wave that doubles the primitive cell. A point with * is interpolated, which is least sure for the lowest branches, and can make a real mode imaginary. At ζ = 0 the longitudinal modes have their shift for that direction. A mode with * that lies below the lowest calculated one may be the interpolation's own error.", "A negative frequency is an imaginary one.", "Wavevectors q are in the reciprocal axes of the conventional cell.", "The remaining notes are on the crystal's structure and ground state.", "In our tests on oxides, the gap in r²SCAN with a U missed measured ones by 0.5 eV on average, and was about as often too wide as too narrow.", "r²SCAN+U can choose the wrong magnetic order, or give one to a crystal that really has none."], "caution": "Some of these results are doubtful; see the notes after them.", "structure": {"cell": {"a": 8.667, "b": 6.354, "c": 5.606, "beta": 129.81}, "sites": [["Ni", "2a", 0, 0, 0], ["Ni", "2a", 0.4834, 0, 0.73], ["V", "2a", 0.0346, 0, 0.5371], ["V", "2a", 0.5175, 0, 0.2851], ["O", "2a", 0.2924, 0, 0.7937], ["O", "2a", 0.3066, 0, 0.2967], ["O", "2a", 0.6581, 0, 0.1639], ["O", "2a", 0.684, 0, 0.6812], ["O", "4b", 0.4872, 0.3123, 0.7264], ["O", "4b", 0.4887, 0.3053, 0.2503]], "relaxed_in": "r²SCAN+U (U = 2.4 eV on Ni and 1 eV on V)", "starting_structure": "a calculated one from the Alexandria database"}, "values": {"has_imaginary_modes": true, "most_imaginary_frequency_cm-1": -37, "most_imaginary_at": "q = (0, 0, 1/2)", "highest_frequency_cm-1": 842, "optical_frequencies_at_gamma_cm-1": [-28, 121, 194, 198, 211, 216, 261, 270, 274, 289, 304, 312, 325, 333, 356, 359, 405, 407, 455, 456, 498, 505, 513, 526, 543, 554, 588, 616, 636, 674, 700, 779, 831], "highest_longitudinal_frequency_at_gamma_cm-1": 841, "frequencies_at_zone_boundary_cm-1": {"q = (0, 0, 1/2)": [-37, 121, 156, 164, 191, 196, 224, 225, 227, 247, 277, 286, 290, 298, 311, 323, 327, 358, 375, 389, 409, 468, 480, 492, 499, 504, 512, 550, 604, 611, 628, 636, 679, 743, 784, 842], "q = (1, 0, 0)": [-31, 129, 135, 138, 158, 202, 230, 245, 249, 261, 274, 290, 294, 311, 311, 318, 342, 349, 353, 369, 396, 455, 469, 485, 493, 508, 527, 550, 553, 598, 633, 654, 704, 718, 785, 832], "q = (1, 0, 1/2)": [22, 113, 161, 167, 180, 196, 209, 240, 241, 253, 262, 284, 297, 307, 316, 326, 331, 353, 359, 378, 414, 454, 481, 492, 506, 506, 513, 551, 591, 609, 612, 652, 719, 756, 766, 836], "q = (1/2, 1/2, 1/2)": [73, 136, 149, 175, 182, 203, 213, 226, 256, 257, 269, 283, 294, 300, 309, 314, 333, 348, 362, 390, 430, 450, 483, 486, 498, 509, 516, 563, 593, 603, 622, 635, 700, 746, 795, 823], "q = (1/2, 1/2, 0)": [97, 119, 140, 153, 165, 195, 201, 213, 236, 252, 264, 276, 279, 305, 319, 326, 329, 374, 385, 393, 411, 453, 483, 489, 490, 509, 530, 552, 564, 590, 619, 642, 701, 704, 783, 825]}, "dispersion_cm-1": {"(ζ, 0, 0)": {"ζ = 0": [-28, 0, 0, 0, 121, 196, 200, 212, 216, 261, 271, 285, 289, 304, 317, 325, 335, 356, 372, 405, 407, 455, 459, 498, 507, 514, 526, 546, 554, 588, 625, 645, 696, 704, 787, 838], "ζ = 1/2*": [-25, 84, 94, 119, 174, 189, 195, 228, 229, 250, 269, 286, 292, 309, 316, 323, 350, 353, 375, 384, 409, 456, 469, 489, 500, 512, 525, 551, 552, 592, 625, 649, 698, 712, 781, 835], "ζ = 1": [-31, 129, 135, 138, 158, 202, 230, 245, 249, 261, 274, 290, 294, 311, 311, 318, 342, 349, 353, 369, 396, 455, 469, 485, 493, 508, 527, 550, 553, 598, 633, 654, 704, 718, 785, 832]}, "(0, ζ, 0)": {"ζ = 0": [0, 0, 0, 121, 194, 197, 198, 211, 235, 270, 273, 274, 298, 305, 312, 333, 344, 359, 367, 405, 407, 456, 456, 498, 505, 513, 540, 543, 558, 601, 616, 636, 674, 700, 779, 831], "ζ = 1/2*": [81, 90, 135, 175, 188, 193, 202, 222, 227, 246, 267, 285, 297, 305, 313, 322, 336, 359, 370, 395, 401, 449, 480, 483, 495, 512, 533, 550, 564, 598, 622, 640, 698, 702, 782, 829], "ζ = 1": [-31, 129, 135, 138, 158, 202, 230, 245, 249, 261, 274, 290, 294, 311, 311, 318, 342, 349, 353, 369, 396, 455, 469, 485, 493, 508, 527, 550, 553, 598, 633, 654, 704, 718, 785, 832]}, "(0, 0, ζ)": {"ζ = 0": [-28, 0, 0, 0, 121, 194, 199, 212, 216, 261, 270, 277, 289, 304, 320, 325, 353, 356, 361, 405, 408, 455, 492, 502, 513, 526, 533, 543, 554, 588, 618, 649, 682, 714, 808, 831], "ζ = 1/4*": [-37, 68, 103, 137, 157, 183, 213, 225, 229, 252, 262, 276, 287, 299, 321, 325, 341, 360, 371, 396, 418, 469, 473, 487, 499, 510, 540, 541, 587, 601, 619, 645, 680, 725, 799, 838], "ζ = 7/24*": [-38, 80, 118, 157, 166, 179, 211, 227, 234, 248, 264, 278, 286, 300, 321, 325, 336, 360, 373, 394, 417, 472, 474, 485, 497, 507, 537, 543, 593, 604, 620, 644, 679, 729, 796, 839], "ζ = 1/2": [-37, 121, 156, 164, 191, 196, 224, 225, 227, 247, 277, 286, 290, 298, 311, 323, 327, 358, 375, 389, 409, 468, 480, 492, 499, 504, 512, 550, 604, 611, 628, 636, 679, 743, 784, 842]}}, "density_of_states": {"bin_width_cm-1": 50, "percent_of_modes": [1, 3, 4, 8, 10, 11, 11, 8, 3, 10, 8, 6, 6, 2, 4, 3, 3], "percent_imaginary": 0.3}, "mean_frequency_cm-1": null, "zero_point_energy_meV_per_atom": null, "vibrational_entropy_J_per_K_mol_atoms": null, "isochoric_heat_capacity_J_per_K_mol_atoms": null}, "ground_state": {"method": "r²SCAN+U", "program": "our DFT code", "energy_above_hull_meV_per_atom": 136, "magnetic_order": "ferromagnetic"}, "notes_on_the_results": {"notes": ["There are imaginary modes at 3 of the 6 wavevectors that were calculated. The lowest calculated mode is 37i cm⁻¹ at q = (0, 0, 1/2). It has 86% of its kinetic energy on V, and moves the atoms mostly along b. V moves furthest. So the crystal would distort at 0 K, unless zero-point motion prevents it. Heat can make such a structure stable, which harmonic phonons can't show.", "The sums over the modes don't count as values, since they need every mode to be real. With every imaginary mode, which is 0.3% of all, taken as a real one of the same size, the sums over the zone give a mean frequency of 400 cm⁻¹, a zero-point energy of 74.4 meV per atom, and at 298 K an entropy of 16.3 and a heat capacity of 18.1 J/(K·mol of atoms). The lowest gap in the spectrum runs from 430 to 448 cm⁻¹.", "The forces are those of its calculated ferromagnetic order at 0 K.", "The remaining notes are on the crystal's structure and ground state.", "The crystal's relaxation began in space group I4_1md with 12 atoms in the primitive cell, and didn't keep that symmetry."]}, "run_times": {"this_property": ["Our DFT code, r²SCAN+U single point, 183 runs (spin-polarised): from 45 s (24 atoms, 240 k-points) to 3.7 min (48 atoms, 120 k-points) on 16 vCPUs (AMD EPYC), summing to 6.9 h.", "Our DFT code, PBEsol+U single point, 5 runs (spin-polarised): from 13 s (24 atoms, 24 k-points, light settings) to 36 s (12 atoms, 7×7×7 k-mesh) on 4 vCPUs (AMD EPYC), summing to 2.0 min.", "Our DFT code, PBEsol+U single point, 2 runs (24 atoms, 192 k-points, spin-polarised): 31 to 33 s each on 16 vCPUs (AMD EPYC).", "Our DFT code, PBEsol+U search for the lowest filling of the orbitals, 2 runs (24 atoms, 16 k-points, spin-polarised, light settings): 20 to 49 s each on 4 vCPUs (AMD EPYC).", "Our DFT code, PBEsol+U relaxation (24 atoms, 96 k-points, spin-polarised, 7 steps): 43 s on 16 vCPUs (AMD EPYC).", "Our DFT code, PBEsol+U single point with band energies, 2 runs (12 atoms, 7×7×7 k-mesh, spin-polarised): 15 s (bands at 26 k-points) and 26 s (bands at 284 k-points) on 16 vCPUs (AMD EPYC).", "Our DFT code, PBEsol+U DFPT permittivity and Born charges with their ground state (12 atoms, 7×7×7 k-mesh, 8×8×8 k-mesh for the density and further k-points of its own for the field's response, spin-polarised): 4.6 min on 16 vCPUs (AMD EPYC).", "phonopy, phonon spectrum and thermal properties from given force constants (12 atoms): 8 s on 4 vCPUs (AMD EPYC).", "phonopy, phonon density of states from given force constants (12 atoms): 4 s on 4 vCPUs (AMD EPYC).", "phonopy, phonon dispersion from given force constants (12 atoms): 2 s on 4 vCPUs (AMD EPYC).", "Together these used 113 vCPU-hours."]}}